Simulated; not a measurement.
{"formula": "La12Co5Zn", "space_group": "Immm", "property": "magnetic moments under pressure", "method": {"name": "r²SCAN, from cells of slightly less and more volume with the shape and atoms relaxed, at 0 K", "program": "dft", "known_error": "In our tests of r²SCAN on three strongly magnetic metals, the net moment's fall with pressure was within 12% of the measured one in two of them, but three times too small in YFe₂, and in 29 crystals whose d ln m/d ln V was 1 or more, another meta-GGA found no magnetic order in half, and typically differed by a factor of two in the rest."}, "notes": ["The remaining notes are on the crystal's structure and ground state.", "r²SCAN puts the magnetic metals Cr, Fe and Co too low in energy beside many of their compounds, so one that has been made can seem unstable, most of all where that element is among its competing phases.", "r²SCAN can give a metal moments that are too large, or that the real one lacks, and can choose the wrong order."], "caution": "Some of these results are doubtful; see the notes after them.", "structure": {"cell": {"a": 9.486, "b": 10.041, "c": 10.404}, "sites": [["La", "8l", 0, 0.1908, 0.2133], ["La", "8m", 0.313, 0, 0.3323], ["La", "8n", 0.3026, 0.1712, 0], ["Co", "2a", 0, 0, 0], ["Co", "4g", 0, 0.3108, 0], ["Co", "4j", 0.5, 0, 0.1448], ["Zn", "2c", 0.5, 0.5, 0]], "relaxed_in": "r²SCAN", "starting_structure": "a calculated one from the Alexandria database"}, "values": {"log_moment_slope_with_log_volume": 2.03, "hydrostatic_bulk_modulus_GPa": 40.7}, "ground_state": {"method": "r²SCAN", "program": "dft", "energy_above_hull_meV_per_atom": 44, "magnetic_order": "antiferromagnetic", "kind_of_order_is_decided_in_this_method": false}, "notes_on_the_results": {"notes": ["With 2% less and more volume (steps of 0.02 in ln V), and the shape and atoms relaxed, in the same magnetic order, the pressure changes by +0.85 and −0.78 GPa, which is a bulk modulus of 40.7 GPa. Each 1% of volume changes a by 0.31%, b by 0.41% and c by 0.28%.", "The integral of the spin density's size, which is 0.30 μB per atom, changes by −3.73% when squeezed and by +4.38% when stretched, so d ln m/d ln V is 2.03.", "Its elastic constants didn't settle whether the structure is mechanically stable, and these results are for it with its symmetry kept.", "The remaining notes are on the crystal's structure and ground state.", "The crystal's relaxation moved far from the starting structure.", "The magnetic order is undecided, since the lowest states are too close to rank with confidence."]}, "run_times": {"this_property": ["r²SCAN relaxation in a fixed cell, 6 runs (36 atoms, 96 k-points, spin-polarised): from 2.7 min (4 steps) to 7.1 min (5 steps) on 16 vCPUs, summing to 31 min."]}}